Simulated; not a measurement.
{"formula": "CeCo2Si2", "space_group": "I4/mmm", "property": "surface energy and work function", "of": {"face": "(1 0 3)", "termination": "Co, with Si at 0.39 Å beneath it as cut"}, "method": {"name": "r²SCAN on a slab", "program": "dft", "known_error": "In our r²SCAN tests on four faces of Fe and Ni, work functions were 0.25 to 1.0 eV too low, and Fe's mean surface energy matched measurement; other magnets' are untested."}, "notes": ["Its f electrons can settle in other orbitals than the crystal's, which isn't checked directly. In our tests that moved a metal's surface energy by about 0.1 J/m², and made an oxide's far too high.", "The surface stress is rough: in our test on one face of a metal, it went from 0.8 to 1.9 N/m with the mesh and the thickness.", "The moments are sizes, for each element's outermost atoms, however deep those lie. Each is within a sphere whose radius is about 0.4 of its atom's shortest bond, so a change in that bond at the face changes the value by that alone.", "The cut breaks 19.5 Ce–Co (3.11 Å), 13.0 Ce–Si (3.11 Å), 6.5 Co–Si (2.28 Å) and 3.3 Si–Si (2.57 Å) bonds per nm², for the two new faces together.", "The slab is bare and stoichiometric. A learned potential (PET-OMat) chose its cut and starting positions, from which r²SCAN relaxed it. A reconstruction may have been missed, and no other thickness was tried.", "The remaining notes are on the crystal's structure and ground state.", "r²SCAN leaves the 4f electron of trivalent Ce at the Fermi level, which can make an insulator a metal. A partly filled 4f shell has several states in r²SCAN, and a calculation can end in one that is up to 0.1 eV per atom above the lowest.", "r²SCAN can give a metal moments that are too large, or that the real one lacks, and can choose the wrong order."], "caution": "Some of these results are doubtful; see the notes after them.", "structure": {"cell": {"a": 4.011, "c": 9.487}, "sites": [["Ce", "2a", 0, 0, 0], ["Co", "4d", 0, 0.5, 0.25], ["Si", "4e", 0, 0, 0.3648]], "relaxed_in": "r²SCAN", "starting_structure": "a measured one from the Crystallography Open Database", "slab": {"atoms": 25, "thickness_A": 12.4, "surface_cell": {"a": 4.01, "b": 7.92, "gamma": 104.7}}}, "values": {"surface_energy_J_per_m2": 1.61, "work_function_eV": 3.8, "tensile_surface_stress_averaged_over_directions_N_per_m": 0.0, "outer_atoms_move_out_from_slab_middle_A": {"Co": -0.27}, "moment_within_spheres_of_topmost_atoms_μB": {"Co": 1.29, "Ce": 0.91}, "their_moment_within_spheres_in_the_crystal_μB": {"Co": 0.73, "Ce": 0.69}}, "ground_state": {"method": "r²SCAN", "program": "dft", "energy_above_hull_meV_per_atom": 0, "magnetic_order": "ferrimagnetic"}, "notes_on_the_results": {"notes": ["Those differ slightly, which adds to the error of any difference between the runs, and can by itself fail a check.", "The slab was started in the crystal's magnetic order, and no other was tried, but the spins of some Co atoms near a face turned over.", "The final run, on a finer mesh than the relaxation's, leaves forces of up to 0.13 eV/Å, so the moves are rough.", "The remaining notes are on the crystal's structure and ground state.", "Learned potentials relaxed some other structures of this formula and put them higher, and DFT didn't calculate them, so one may still be lower."]}, "run_times": {"this_property": ["The learned potential PET-OMat, first guess at the structure, which DFT may not use (5 atoms): 7 s on 4 vCPUs (AMD EPYC).", "The learned potential PET-OMat, screening and relaxations of candidate slabs, 3 runs (at most 96 atoms): from 28 s (1 face) to 2.4 min (12 faces) on 16 vCPUs (AMD EPYC), summing to 3.8 min.", "r²SCAN relaxation in a fixed cell, 3 runs (spin-polarised, cell with vacuum): from 22 s (15 atoms, 81 k-points, 4 steps) to 3.4 min (25 atoms, 45 k-points, 10 steps) on 16 vCPUs (AMD EPYC), summing to 5.0 min.", "r²SCAN single point, 7 runs (spin-polarised): from 31 s (15 atoms, 196 k-points, cell with vacuum) to 2.2 min (25 atoms, 98 k-points, cell with vacuum) on 16 vCPUs (AMD EPYC), summing to 7.7 min.", "r²SCAN single point, 2 runs (5 atoms, spin-polarised): 24 s (14×14×14 k-mesh) and 2.5 min (2,646 k-points) on 4 vCPUs (AMD EPYC).", "r²SCAN relaxation in a fixed cell, 2 runs (30 atoms, spin-polarised, cell with vacuum): 14 min (45 k-points, 6 steps) and 22 min (36 k-points, 7 steps) on 16 vCPUs (AMD EPYC).", "r²SCAN single point, with its SCF unconverged (30 atoms, 84 k-points, spin-polarised, cell with vacuum): 18 min on 16 vCPUs (AMD EPYC).", "r²SCAN single point (30 atoms, 84 k-points, spin-polarised, cell with vacuum): 50 min on 32 vCPUs (AMD EPYC).", "Together these used 46 vCPU-hours.", "These runs were for 5 cuts of its faces together."]}}